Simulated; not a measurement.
{"formula": "Ba2LaFe3O9", "space_group": "P-3m1", "property": "magnetic ordering temperature, exchange couplings and magnons", "method": {"name": "r²SCAN+U (U = 2.5 eV on Fe) fit to collinear orders' energies, with a classical Monte Carlo", "program": "The DFT code and UppASD 6.0.2", "known_error": "On oxides and fluorides with a U it was mostly too low, and came within a quarter of the measured ordering temperature for 7 of 9 in our first test but only 1 of 11 in a second, where it gave 0.1 to 2 times the measured one, and it was far too high for a ferromagnetic iodide."}, "notes": ["These values belong to the calculated collinear order, which may well not be the real one, and another order would have others.", "The couplings are from the energies of collinear orders, with the relaxed crystal held. 19 runs were made, in cells of up to 30 atoms. The k-meshes have 48 to 135 points. The order's distortion, which is averaged out of the structure, is left out of these runs too. It lowers the calculated order, so the model can understate that order's stability and its ordering temperature.", "The Curie–Weiss temperature is much rougher than an ordering temperature, and can have the wrong sign where couplings compete.", "With the same couplings, quantum spins S would have mean-field and Curie–Weiss temperatures (S + 1)/S times as large as these classical ones.", "With a U the couplings and magnons may still be too strong. Classical spins order too low, which can hide that in the temperature.", "An element's sites are numbered as they come in the structure.", "The remaining notes are on the crystal's structure and ground state.", "In our tests on oxides, the gap in r²SCAN with a U missed measured ones by 0.5 eV on average, and was about as often too wide as too narrow.", "r²SCAN+U can choose the wrong magnetic order, or give one to a crystal that really has none."], "caution": "Some of these results are doubtful; see the notes after them.", "structure": {"cell": {"a": 5.577, "c": 6.817}, "sites": [["Ba", "2d", "1/3", "2/3", 0.3364], ["La", "1a", 0, 0, 0], ["Fe", "1b", 0, 0, 0.5], ["Fe", "2d", "1/3", "2/3", 0.8317], ["O", "3e", 0.5, 0, 0], ["O", "6i", 0.1639, 0.8361, 0.681]], "relaxed_in": "r²SCAN+U (U = 2.5 eV on Fe)", "starting_structure": "a calculated one from the Materials Project"}, "values": {"neel_temperature_K": null}, "ground_state": {"method": "r²SCAN+U", "program": "dft", "energy_above_hull_meV_per_atom": 19, "magnetic_order": "antiferromagnetic"}, "notes_on_the_results": {"notes": ["The fit is too poor for any of the figures below to be given as a value. Such a misfit comes from couplings of more than two spins, from orbitals that are filled differently in different orders, or from longer couplings than could be fitted.", "They are fitted to E = −Σ J e·e over pairs of unit vectors, so a positive J favours parallel spins. There are 7 couplings, out to 6.8 Å, which take in those of longer bonds. Of the couplings, 4 are too small to tell from none, and taken as none. The fit misses the energies by 16 meV per spin, where those energies span 200 meV per spin. The spins are Fe1 4.5 and Fe2 4.2 μB, by the orders' net moments.", "The chief couplings in meV, each with the first atom's number of such neighbours and how their spins lie: Fe1–Fe2 +14.2 (6 at 3.93 Å, half opposed), −9.1 (6 at 5.58 Å, half opposed); Fe2–Fe2 +59.8 (3 at 3.95 Å, parallel).", "All of one atom's couplings add up to: Fe1 0.00, Fe2 +179 meV. In such a sum each counts as positive where it favours this order. In the model, parallel spins lie 10 meV per spin below this order, with the structure held.", "Cooled in UppASD, the model ends in another collinear order, 10 meV per spin below this order. That gain is 14.6% of the cooled state's energy. In that state the Fe1–Fe2 pairs at 3.93 Å that are opposed in this order have a mean cosine of +1.00, and the Fe1–Fe2 pairs at 5.58 Å that are opposed in this order have a mean cosine of +1.00. The gain is under twice what the fit misses its own energies by, so it doesn't show which state is really lower.", "In a classical Monte Carlo (UppASD) the cooled state orders at 325 K, against 704 K in mean field. That state isn't the collinear order that was calculated. The Curie–Weiss temperature is +516 K.", "The remaining notes are on the crystal's structure and ground state.", "In its magnetic order, a distortion shifts atoms by up to 0.05 Å, which is averaged out in the structure that is given."]}, "run_times": {"this_property": ["r²SCAN+U single point, 16 runs (30 atoms, spin-polarised): from 17 s (81 k-points) to 43 s (48 k-points) on 16 vCPUs (AMD EPYC), summing to 8.4 min.", "r²SCAN+U single point, 3 runs (15 atoms, 135 k-points, spin-polarised): 31 to 34 s each on 4 vCPUs (AMD EPYC), summing to 97 s.", "UppASD, classical Heisenberg Monte Carlo temperature scan with the model's ground state (6 spins and 30 couplings per cell, supercells of some thousands of spins): 44 s on 16 vCPUs (Intel Xeon).", "Together these used 2.6 vCPU-hours."]}}